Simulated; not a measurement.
{"formula": "Ca2Mg3Al", "space_group": "R-3m", "property": "electric field gradients and quadrupole couplings", "method": {"name": "r²SCAN", "program": "dft", "known_error": "In our tests on 74 crystals, 83 quadrupole couplings of various elements lay typically 10% from the measured ones, and within 25% four times in five, though small ones can be far off."}, "notes": ["The gradients are for atoms at rest. Vzz is the tensor's principal value of largest size. A coupling is the size of eQVzz/h, for the isotope's tabulated quadrupole moment Q (Stone, IAEA, INDC(NDS)-0833, 2021)."], "caution": "Some of these results are doubtful; see the notes after them.", "structure": {"cell": {"a": 6.045, "c": 14.893}, "sites": [["Ca", "6c", 0, 0, 0.3728], ["Mg", "9d", 0.5, 0, 0.5], ["Al", "3a", 0, 0, 0]], "relaxed_in": "r²SCAN", "starting_structure": "a calculated one from the Alexandria database"}, "values": {"sites": {"Ca": {"Vzz_1e21_V_per_m2": -0.81, "asymmetry": 0.0, "isotope": "43Ca", "quadrupole_coupling_size_MHz": 0.803, "highest_NQR_line_MHz": 0.172}, "Mg": {"Vzz_1e21_V_per_m2": -0.24, "asymmetry": 0.71, "isotope": "25Mg", "quadrupole_coupling_size_MHz": 1.14, "highest_NQR_line_MHz": 0.317}, "Al": {"Vzz_1e21_V_per_m2": 0.61, "asymmetry": 0.0, "Vzz_axis": "along c", "isotope": "27Al", "quadrupole_coupling_size_MHz": 2.17, "highest_NQR_line_MHz": 0.651}}}, "ground_state": {"method": "r²SCAN", "program": "dft", "energy_above_hull_meV_per_atom": 30, "magnetic_order": "none"}, "notes_on_the_results": {"notes": ["By Löwdin's projections, Al's p orbital along the axis of Vzz holds 1.06 electrons, and the two across it 1.10 each on average. These counts move charge from anions to cations, so they compare only between sites with like neighbours, and to about 0.03 electron. In our tests an imbalance of under 0.2 electron followed the gradient poorly.", "At Ca and Mg, a coarser mesh of k-points may change the gradient by up to a quarter, or by 0.04 × 10²¹ V/m² where it is small."]}, "run_times": {"this_property": ["r²SCAN single point with electric field gradients (6 atoms, 14×14×14 k-mesh): 8 s on 16 vCPUs (AMD EPYC).", "r²SCAN single point with electric field gradients (6 atoms, 11×11×11 k-mesh): 10 s on 4 vCPUs (AMD EPYC).", "r²SCAN single point (6 atoms, 8×8×8 k-mesh): 10 s on 4 vCPUs (AMD EPYC).", "Together these used 3.5 vCPU-minutes."]}}